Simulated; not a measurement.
{"formula": "Ba2Pt2In3Sn", "space_group": "Cm", "property": "Bader charges", "method": {"name": "r²SCAN, with Bader's analysis of the density", "program": "our DFT code", "known_error": "In our tests on over 100 crystals, our DFT code's and VASP's mean charges of an element differed by 0.01 e in the median, and by about 0.3 e at most, in perchlorates, where our DFT code's match a calculation with all the electrons."}, "notes": ["A Bader charge is not an oxidation state: in a salt it's usually smaller, and in an alloy it also counts how the atoms share the space.", "Our own script averages the atoms' charges, and gives any maximum of the density on a bond between two like atoms of a non-metal or metalloid to those atoms.", "Electrons between the atoms, as in an electride, count as an atom's unless the density has a maximum there.", "The values leave out spin–orbit coupling."], "structure": {"cell": {"a": 12.3, "b": 4.498, "c": 7.901, "beta": 89.92}, "sites": [["Ba", "2a", 0, 0, 0], ["Ba", "2a", 0.1015, 0, 0.5028], ["Pt", "2a", 0.2734, 0, 0.9956], ["Pt", "2a", 0.8254, 0, 0.5025], ["In", "2a", 0.3825, 0, 0.305], ["In", "2a", 0.3871, 0, 0.692], ["In", "2a", 0.7161, 0, 0.194], ["Sn", "2a", 0.718, 0, 0.8084]], "relaxed_in": "r²SCAN", "starting_structure": "a calculated one from the Open Quantum Materials Database"}, "values": {"mean_charges_e": {"Ba": 1.25, "Pt": -1.4, "In": 0.09, "Sn": 0.01}, "mean_basin_volumes_Å3": {"Ba": 28.3, "Pt": 27.6, "In": 26.3, "Sn": 27.8}}, "ground_state": {"method": "r²SCAN", "program": "our DFT code", "energy_above_hull_meV_per_atom": 14, "magnetic_order": "none"}, "run_times": {"this_property": ["Our DFT code, r²SCAN single point with Bader charges (8 atoms, 384 k-points): 28 s on 16 vCPUs (AMD EPYC)."]}}